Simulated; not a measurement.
{"formula": "Mn3ZnC", "space_group": "Pm-3m", "property": "electric field gradients and quadrupole couplings", "method": {"name": "r²SCAN", "program": "dft", "known_error": "In our tests on 74 crystals, none a known magnet or with a U, 83 quadrupole couplings lay typically 10% from the measured ones, but small ones can be far off, and in four salts with nearly degenerate d orbitals Fe's Mössbauer splittings were mostly 1.6 to 3 times too large."}, "notes": ["The gradients are for atoms at rest. Vzz is the tensor's principal value of largest size. A coupling is the size of eQVzz/h, for the isotope's tabulated quadrupole moment Q (Stone, IAEA, INDC(NDS)-0833, 2021).", "The gradients are those of the magnetic state, whose order, uneven filling of the orbitals or slight distortion can give a site a gradient or an asymmetry that the structure's symmetry forbids. Where it makes a site's atoms differ, the largest is given. An NQR line leaves out the hyperfine field of that order, which would split it.", "The remaining notes are on the crystal's structure and ground state.", "A non-collinear magnetic order, of which none was calculated, may be lower.", "r²SCAN can give a metal moments that are too large, or that the real one lacks, and can choose the wrong order.", "r²SCAN's large moments on Mn made several metals' volumes over 5% too large in our tests."], "caution": "The crystal's structure or ground state is in some doubt; see the notes after the results.", "values": {"sites": {"Mn": {"Vzz_1e21_V_per_m2": -9.0, "asymmetry": 0.0, "Vzz_axis": "along ⟨100⟩ (towards a neighbouring C)", "isotope": "55Mn", "quadrupole_coupling_size_MHz": 71.8, "highest_NQR_line_MHz": 21.5}, "Zn": {"Vzz_1e21_V_per_m2": 0.0}, "C": {"Vzz_1e21_V_per_m2": 0.0}}}, "structure": {"cell": {"a": 3.97}, "sites": [["Mn", "3c", 0, 0.5, 0.5], ["Zn", "1a", 0, 0, 0], ["C", "1b", 0.5, 0.5, 0.5]], "relaxed_in": "r²SCAN", "starting_structure": "a calculated one from the Materials Project"}, "ground_state": {"method": "r²SCAN", "program": "dft", "energy_above_hull_meV_per_atom": 0, "magnetic_order": "ferromagnetic", "kind_of_order_is_decided_in_this_method": false}, "notes_on_the_results": {"notes": ["By Löwdin's projections, Mn's d orbitals hold 5.70 electrons, and dxy + dx²−y² − (dxz + dyz)/2 − dz² is +0.08, with z along the axis of Vzz. These counts move charge from anions to cations, so they compare only between sites with like neighbours, and to about 0.03 electron. A positive imbalance makes Vzz more positive, but uneven p orbitals, which aren't counted, often outweigh it.", "The remaining notes are on the crystal's structure and ground state.", "The magnetic order is undecided, since the lowest states are too close to rank with confidence."]}, "run_times": {"this_property": ["r²SCAN single point with electric field gradients, 2 runs (5 atoms, spin-polarised): 16 s (3,456 k-points) and 22 s (6,912 k-points) on 4 vCPUs (AMD EPYC).", "r²SCAN single point (5 atoms, 2,048 k-points, spin-polarised): 39 s on 4 vCPUs (AMD EPYC).", "Together these used 5.1 vCPU-minutes."]}}